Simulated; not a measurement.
{"formula": "AuSnSb2", "space_group": "Cmmm", "property": "Mössbauer parameters", "of": {"nucleus": "121Sb"}, "method": {"name": "r²SCAN+rVV10", "program": "dft", "known_error": "In our tests its isomer shifts missed 16 measured ones by 0.5 mm/s on average, and its quadrupole couplings missed 83 measured ones of various elements, three of them Sb's, by 10% in the median."}, "notes": ["The parameters are for atoms at rest. Velocities are for the γ ray of 37.13 keV. The coupling is eQVzz, for the ground level's tabulated quadrupole moment Q of −543 mb (Stone, IAEA, INDC(NDS)-0833, 2021).", "The isomer shift is against InSb, from the density at the nucleus by a straight line that is fitted to the measured shifts of 16 sites. In our tests that line put InSb itself at +0.47 mm/s, and not at zero. How well it ranks similar crystals hasn't been tested.", "Spin–orbit coupling is left out, which can move the gradients at and beside Au, Sn and Sb. In our tests it moved some heavy elements' by next to nothing, and Bi's in Bi₂Se₃ by over half."], "values": {"sites": {"Sb": {"isomer_shift_mm_per_s": -1.7, "quadrupole_coupling_mm_per_s": -3.43, "Vzz_1e21_V_per_m2": 7.82, "asymmetry": 0.42, "Vzz_axis": "along a (towards a neighbouring Sb)"}}}, "structure": {"cell": {"a": 5.904, "b": 8.298, "c": 4.148}, "sites": [["Au", "2a", 0, 0, 0], ["Sn", "2b", 0.5, 0, 0], ["Sb", "4j", 0, 0.2243, 0.5]], "relaxed_in": "r²SCAN+rVV10", "starting_structure": "a calculated one from the Alexandria database"}, "ground_state": {"method": "r²SCAN+rVV10", "program": "dft", "energy_above_hull_meV_per_atom": 88, "magnetic_order": "none"}, "notes_on_the_results": {"notes": ["By Löwdin's projections, Sb's valence shell holds 1.74 s and 3.31 p electrons, of which the p orbital along the axis of Vzz holds 1.01 electrons, and the two across it 1.15 each on average. These counts move charge from anions to cations, so they compare only between sites with like neighbours, and to about 0.03 electron. In our tests an imbalance of under 0.2 electron followed the gradient poorly. In a few test crystals an s electron was worth about −19 mm/s of shift, and a p electron +1.", "The remaining notes are on the crystal's structure and ground state.", "The crystal's relaxation began in space group P2/m with 4 atoms in the primitive cell, and ended within 0.03 Å of the higher symmetry of space group Cmmm."]}, "run_times": {"this_property": ["r²SCAN+rVV10 single point with electric field gradients, 2 runs (4 atoms): 22 s (3,840 k-points) and 56 s (9,856 k-points) on 16 vCPUs.", "r²SCAN+rVV10 single point (4 atoms, 2,016 k-points): 21 s on 16 vCPUs (AMD EPYC).", "Together these used 26 vCPU-minutes."]}}